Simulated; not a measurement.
{"formula": "LiBrO4·H2O", "space_group": "C2/c", "property": "Bader charges", "method": {"name": "r²SCAN, with Bader's analysis of the density", "program": "our DFT code", "known_error": "In our tests on over 100 crystals, our DFT code's and VASP's mean charges of an element differed by 0.01 e in the median, and by about 0.3 e at most, in perchlorates, where our DFT code's match a calculation with all the electrons."}, "notes": ["Sites are numbered by element in the order of the structure's list, and are given only where an element's atoms differ by 0.05 e or more.", "A Bader charge is not an oxidation state: in a salt it's usually smaller, and in an alloy it also counts how the atoms share the space.", "Our own script averages the atoms' charges, and gives any maximum of the density on a bond between two like atoms of a non-metal or metalloid to those atoms.", "The remaining notes are on the crystal's structure and ground state.", "The gap in r²SCAN is typically 20 to 30% too narrow, by our tests."], "caution": "The crystal's structure or ground state is in some doubt; see the notes after the results.", "values": {"mean_charges_e": {"Li": 0.92, "H": 0.62, "Br": 2.83, "O": -1.0}, "charges_of_unlike_sites_e": {"O1": -0.93, "O2": -0.95, "O3": -1.25, "O4": -0.94, "O5": -0.93}, "mean_basin_volumes_Å3": {"Li": 3.2, "H": 2.1, "Br": 9.2, "O": 16.3}}, "structure": {"cell": {"a": 14.497, "b": 5.511, "c": 10.567, "beta": 111.68}, "sites": [["Li", "4c", 0.25, 0.25, 0], ["Li", "4e", 0, 0.5739, 0.25], ["H", "8f", 0.096, 0.4417, 1.0119], ["H", "8f", 0.1413, 0.3743, 0.441], ["Br", "8f", 0.1312, 0.058, 0.2123], ["O", "8f", 0.0634, 0.179, 0.6521], ["O", "8f", 0.0645, 0.3008, 0.158], ["O", "8f", 0.1209, 0.4572, 0.9386], ["O", "8f", 0.1715, 0.0557, 0.3779], ["O", "8f", 0.2239, 0.0621, 0.1619]], "relaxed_in": "r²SCAN", "starting_structure": "a measured one from the Crystallography Open Database"}, "ground_state": {"method": "r²SCAN", "program": "our DFT code", "energy_above_hull_meV_per_atom": 171, "magnetic_order": "none"}, "notes_on_the_results": {"notes": ["The remaining notes are on the crystal's structure and ground state.", "Learned potentials relaxed some other structures of this formula and put them higher, and DFT didn't calculate them, so one may still be lower."]}, "run_times": {"this_property": ["Our DFT code, r²SCAN single point with Bader charges (36 atoms, 108 k-points): 15 s on 16 vCPUs (AMD EPYC)."]}}